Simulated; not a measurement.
{"formula": "TcRu", "space_group": "P-6m2", "property": "Mössbauer parameters", "of": {"nucleus": "99Ru"}, "method": {"name": "r²SCAN", "program": "dft", "known_error": "In our tests its isomer shifts missed 11 measured ones by 0.06 mm/s on average, of a range of 1.9."}, "notes": ["The parameters are for atoms at rest. Velocities are for the γ ray of 89.4 keV. The coupling is eQVzz, for the excited level's tabulated quadrupole moment Q of +231 mb (Stone, IAEA, INDC(NDS)-0833, 2021).", "The isomer shift is against Ru metal, from the density at the nucleus by a straight line that is fitted to the measured shifts of 11 sites. Four of those are complex ions, which we calculated in salts of our own choice. We haven't compared this nucleus's calculated couplings with measured ones."], "values": {"sites": {"Ru": {"isomer_shift_mm_per_s": 0.06, "quadrupole_coupling_mm_per_s": -0.18, "Vzz_1e21_V_per_m2": -2.36, "asymmetry": 0, "Vzz_axis": "along c"}}}, "structure": {"cell": {"a": 2.722, "c": 4.306}, "sites": [["Tc", "1a", 0, 0, 0], ["Ru", "1d", "1/3", "2/3", 0.5]], "relaxed_in": "r²SCAN", "starting_structure": "a calculated one from the Materials Project"}, "ground_state": {"method": "r²SCAN", "program": "dft", "energy_above_hull_meV_per_atom": 15, "magnetic_order": "none"}, "notes_on_the_results": {"notes": ["By Löwdin's projections, Ru's d orbitals hold 7.22 electrons, and dxy + dx²−y² − (dxz + dyz)/2 − dz² is −0.02, with z along the axis of Vzz. These counts move charge from anions to cations, so they compare only between sites with like neighbours, and to about 0.03 electron. A positive imbalance makes Vzz more positive, but uneven p orbitals, which aren't counted, often outweigh it.", "The remaining notes are on the crystal's structure and ground state.", "The crystal lies 15 meV per atom above another structure of this formula, one from OQMD in space group Pmma."]}, "run_times": {"this_property": ["r²SCAN single point with electric field gradients, 2 runs (2 atoms): 13 s (17,100 k-points) and 23 s (43,706 k-points) on 4 vCPUs.", "r²SCAN single point (2 atoms, 9,216 k-points): 9 s on 4 vCPUs (AMD EPYC).", "Together these used 3.0 vCPU-minutes."]}}